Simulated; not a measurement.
{"material": "amorphous SiO₂/largely crystalline HfO₂ with an oxide layer of 50% Ta and 50% Zr, at 10.9×10¹⁴ cations/cm²", "family": "thinner and thicker dipole layers between amorphous silica and largely crystalline hafnia", "design": {"dopant": "Ta", "codopant": "Zr", "share": 50, "cations": 12}, "added_cations_1e14_per_cm2": {"Ta": 5.44, "Zr": 5.44}, "method": "Learned potentials made this structure. NEP89 quenched the two films, and PET-MAD relaxed them, and then, with every mass set to 25 u, melted the middle of the stack at 5000 K, held it at 3200 K for 4.5 ps, cooled it to 1400 K in 9 ps and then to 100 K, and relaxed it. r²SCAN at 500 eV (PAW, Γ point, dipole correction) then relaxed it for up to 12 steps, towards 0.12 eV/Å. Atoms tagged 0 stayed where the potentials put them, and those tagged 2 moved as one body. The undoped stacks' and crystalline oxides' values were calculated beforehand in the DFT code, with the same PAW files. A threshold shift is the vacuum step of a blank, which is the same stack with a layer of HfO₂, less this stack's. The blank's layer has as many cations as this one. What HSE06 adds to the blank is taken from a blank with eight. No cell was tested for whether bonds still join the silica to the hafnia.", "check_against_measurements": "At this dose the method failed its check. With La, Al and Y, mean shifts from the blank were 0.37 V off, where predicting no shift gives 0.29, though the three came out in the measured order. From the stack with no layer, which wasn't the check's zero, they were 0.20 V off. The measured values were interpolated or scaled from other doses, and the other elements and quantities are unchecked at this one. Measured with Ta alone, in other stacks: about +0.1 V from a cap of unknown dose (Sato et al., VLSI Symposium 2008). No measured shift was compared for Zr.", "limits": "There is no silicon channel, gate metal or fixed charge, and the layer was put at the interface by hand. The potentials have no explicit long-range electrostatics. PET-MAD's energies favour large dipoles more than r²SCAN's do, so it probably exaggerates differences between layers. The slab's free faces can set its gap. The melt's height is fixed by an assumed volume for each oxide, which the added thickness mostly repeats.", "note": "This is one small glass. Its step scatters from glass to glass by 0.6 to 1.2 V, depending on the layer, so only the mean of many is a prediction. A state's shares are as the DFT code divides it among the atoms, and another division would give other shares.", "zero_of_the_shifts": "The blank only adds HfO₂ to HfO₂, which should shift nothing, yet its vacuum step lies 0.41 ± 0.05 V from that of the stack with no layer, for an unknown cause. So the zero of these shifts is unsure by about that much, and those from the blank were mostly more negative than the measured ones. This layer's mean shift is negative from the blank and positive from the stack with no layer, so the calculation doesn't show which way it moves a threshold.", "threshold_shift_of_all_cells_V": {"mean": -0.177, "standard_error": 0.065, "cells": 128, "mean_from_the_stack_with_no_layer": 0.232}, "r2SCAN": {"vacuum_step_hafnia_less_silica_eV": -1.066, "slab_gap_eV": 3.864, "highest_filled_state_shares": {"O": 0.95, "Si": 0.0, "Hf": 0.04, "Ta": 0.0, "Zr": 0.0}, "lowest_empty_state_shares": {"O": 0.35, "Si": 0.02, "Hf": 0.04, "Ta": 0.5, "Zr": 0.1}, "threshold_shift_V": -0.916, "largest_force_left_eV_per_angstrom": 0.088, "dopants": {"Ta": {"effective_coordination_number": 4.79, "oxygen_bond_angstrom": 1.923, "share_of_its_oxygens_on_Si": 0.33, "share_of_its_oxygens_on_Hf": 0.33}, "Zr": {"effective_coordination_number": 4.84, "oxygen_bond_angstrom": 2.041, "share_of_its_oxygens_on_Si": 0.2, "share_of_its_oxygens_on_Hf": 0.48}}, "Si_O_Si_bridges": 41, "oxygens_on_one_Si": 14, "O_O_bonds": 0}, "structure_from_the_learned_potentials": {"cell_angstrom": [10.5, 10.5, 31.0], "elements": "O O O O Si O Si O O O O O Si O O Si Si Si O Si Si O O O Si O Si O O Si O O O Si O O O O O Si Si O O Si O O O O O Si Si O O O O O O Si Si O Si O O O Si Si O O Si O O Si O O Hf Hf O O O O O O O O O Hf Hf O Hf O Hf Hf Hf Hf O O Hf O Hf O O O O O O O O Hf Hf O Hf Hf Hf O O O Hf O O O O O O Hf O Hf O O O O O O Hf Hf O O O Hf O O O O Hf Hf O O O O Ta Zr O O O Zr O O O O O O Zr Ta O Ta O Zr Ta O Ta O O O O Zr O O O Ta O O O O Zr", "tags": "101100001101111010111001000011101101111100010001011101000000111001010010112112121122211212111222212212111212222211222221211211111212212111122212111111111111111111111111111111111111111", "positions_angstrom": [[5.249, 5.572, 9.86], [8.443, 6.073, 7.804], [9.217, 3.07, 15.575], [4.803, 9.687, 11.614], [9.724, 2.888, 8.285], [2.887, 0.908, 7.989], [4.263, 3.494, 6.957], [10.034, 6.24, 5.794], [0.779, 8.914, 10.161], [2.556, 1.421, 12.894], [4.219, 4.968, 6.29], [6.863, 6.489, 11.711], [3.56, 1.79, 9.184], [6.073, 3.885, 11.713], [3.69, 7.557, 10.646], [7.697, 0.242, 5.815], [1.755, 2.19, 11.741], [8.454, 5.959, 6.17], [6.246, 1.253, 11.921], [2.364, 5.063, 11.81], [6.442, 5.19, 10.846], [3.634, 6.554, 8.152], [2.22, 6.694, 5.988], [8.423, 2.696, 11.762], [1.938, 1.7, 6.903], [7.77, 4.581, 5.58], [6.352, 8.117, 6.074], [4.83, 7.526, 5.93], [7.689, 4.805, 9.918], [5.725, 0.209, 10.782], [7.009, 3.046, 13.949], [3.028, 2.708, 6.201], [8.915, 8.819, 8.966], [8.94, 5.502, 9.219], [8.655, 2.882, 7.097], [9.281, 1.816, 9.495], [4.878, 7.51, 13.115], [3.694, 5.179, 12.673], [2.538, 2.081, 10.362], [6.923, 2.659, 12.349], [7.491, 9.409, 8.458], [9.236, 10.458, 5.371], [0.541, 7.594, 7.888], [9.292, 1.479, 11.129], [6.641, 9.567, 5.342], [3.904, 3.24, 8.549], [10.012, 4.357, 8.92], [6.768, 9.897, 9.838], [6.643, 8.289, 7.657], [3.807, 6.239, 9.704], [7.146, 4.654, 18.118], [8.785, 0.138, 11.909], [7.672, 0.173, 7.449], [9.793, 8.171, 12.723], [0.144, 10.117, 7.656], [0.609, 8.67, 5.487], [5.844, 3.1, 6.786], [0.024, 8.908, 8.736], [0.727, 7.261, 6.288], [7.322, 1.73, 5.262], [6.513, 7.232, 13.114], [1.537, 3.733, 12.153], [2.639, 5.237, 10.218], [1.306, 0.767, 5.731], [0.179, 10.134, 6.026], [3.985, 8.368, 12.02], [0.671, 2.4, 7.704], [5.731, 5.386, 18.221], [3.73, 6.478, 6.554], [7.495, 7.1, 5.528], [4.865, 1.052, 9.713], [7.357, 3.101, 6.169], [7.493, 5.278, 21.761], [10.316, 1.83, 22.047], [7.415, 7.121, 25.31], [0.968, 3.622, 21.612], [2.287, 8.896, 21.876], [8.562, 1.872, 25.737], [2.521, 0.105, 20.024], [8.889, 3.623, 23.924], [7.559, 1.984, 21.397], [7.535, 8.928, 22.043], [3.312, 5.368, 25.735], [0.915, 3.619, 23.732], [0.876, 8.871, 25.69], [1.174, 0.162, 21.597], [9.058, 1.636, 19.869], [8.564, 8.87, 25.738], [6.298, 3.601, 21.523], [6.163, 3.624, 23.725], [3.743, 8.967, 20.313], [3.77, 1.756, 20.283], [1.19, 7.119, 21.686], [7.415, 3.622, 25.311], [3.318, 8.875, 25.734], [6.122, 8.873, 25.679], [4.754, 8.874, 24.204], [7.833, 7.245, 20.192], [10.006, 8.872, 24.215], [3.317, 1.872, 25.733], [7.778, 10.42, 20.011], [3.634, 3.622, 23.916], [5.007, 5.424, 22.016], [6.783, 7.775, 17.38], [5.0, 7.115, 20.065], [3.638, 7.122, 23.924], [2.308, 5.366, 21.751], [4.754, 1.874, 24.204], [7.418, 0.12, 25.311], [0.873, 1.873, 25.692], [10.006, 1.873, 24.216], [2.168, 3.62, 25.314], [6.443, 0.183, 21.584], [3.164, 0.354, 15.443], [8.887, 7.125, 23.919], [6.118, 5.372, 25.682], [2.168, 7.122, 25.315], [6.164, 7.12, 23.723], [0.917, 7.124, 23.73], [0.307, 1.908, 18.554], [3.638, 0.124, 23.917], [2.11, 3.918, 19.763], [5.04, 0.181, 20.119], [2.172, 0.121, 25.316], [10.244, 10.474, 20.172], [6.355, 7.14, 21.623], [2.309, 1.996, 21.659], [4.737, 3.601, 20.188], [5.053, 1.859, 22.053], [0.87, 5.376, 25.683], [8.056, 0.597, 14.891], [8.56, 5.374, 25.734], [4.751, 5.371, 24.206], [3.729, 5.399, 20.258], [6.122, 1.874, 25.678], [5.025, 8.867, 21.999], [10.259, 5.405, 22.084], [8.697, 7.39, 16.812], [10.268, 8.761, 22.094], [8.89, 0.122, 23.925], [0.916, 0.121, 23.735], [6.165, 0.121, 23.725], [8.914, 8.882, 20.601], [10.002, 5.375, 24.21], [0.664, 4.839, 17.559], [7.234, 8.643, 13.23], [9.93, 3.6, 20.241], [8.837, 8.577, 15.286], [1.53, 3.102, 18.079], [2.061, 10.342, 13.919], [2.408, 7.279, 20.023], [8.315, 1.526, 17.907], [9.52, 4.654, 13.623], [1.308, 6.662, 18.364], [0.023, 7.844, 17.493], [3.289, 2.171, 18.172], [4.247, 3.732, 15.299], [1.916, 5.58, 14.958], [6.801, 6.047, 14.239], [1.69, 2.932, 16.147], [0.406, 4.444, 15.437], [7.708, 1.907, 16.236], [7.392, 3.814, 19.522], [0.248, 7.523, 11.395], [4.019, 8.665, 18.277], [8.914, 5.374, 20.336], [8.06, 4.575, 14.666], [0.141, 10.282, 14.123], [4.997, 7.172, 17.699], [9.213, 5.754, 15.797], [4.479, 6.95, 15.929], [0.332, 1.518, 11.57], [5.851, 1.567, 16.411], [3.93, 1.999, 16.203], [8.439, 5.652, 18.235], [10.441, 6.882, 20.0], [1.353, 6.287, 12.199], [8.804, 9.735, 13.769], [2.589, 8.776, 12.736], [9.635, 6.534, 10.276], [3.263, 5.934, 18.19], [7.175, 3.919, 16.634], [3.865, 5.516, 14.655]]}, "structure_after_r2SCAN": {"cell_angstrom": [10.5, 10.5, 31.0], "elements": "O O O O Si O Si O O O O O Si O O Si Si Si O Si Si O O O Si O Si O O Si O O O Si O O O O O Si Si O O Si O O O O O Si Si O O O O O O Si Si O Si O O O Si Si O O Si O O Si O O Hf Hf O O O O O O O O O Hf Hf O Hf O Hf Hf Hf Hf O O Hf O Hf O O O O O O O O Hf Hf O Hf Hf Hf O O O Hf O O O O O O Hf O Hf O O O O O O Hf Hf O O O Hf O O O O Hf Hf O O O O Ta Zr O O O Zr O O O O O O Zr Ta O Ta O Zr Ta O Ta O O O O Zr O O O Ta O O O O Zr", "tags": "101100001101111010111001000011101101111100010001011101000000111001010010112112121122211212111222212212111212222211222221211211111212212111122212111111111111111111111111111111111111111", "positions_angstrom": [[5.215, 5.561, 9.846], [8.443, 6.073, 7.804], [9.149, 3.15, 15.491], [4.715, 9.751, 11.548], [9.724, 2.888, 8.285], [2.887, 0.908, 7.989], [4.263, 3.494, 6.957], [10.034, 6.24, 5.794], [0.766, 8.927, 10.163], [2.497, 1.44, 12.955], [4.219, 4.968, 6.29], [6.822, 6.519, 11.651], [3.585, 1.784, 9.176], [6.074, 3.892, 11.683], [3.639, 7.577, 10.6], [7.697, 0.242, 5.815], [1.759, 2.18, 11.739], [8.454, 5.959, 6.17], [6.238, 1.26, 11.888], [2.33, 5.067, 11.778], [6.423, 5.197, 10.813], [3.634, 6.554, 8.152], [2.22, 6.694, 5.988], [8.427, 2.692, 11.769], [1.938, 1.7, 6.903], [7.77, 4.581, 5.58], [6.352, 8.117, 6.074], [4.83, 7.526, 5.93], [7.677, 4.808, 9.898], [5.721, 0.217, 10.744], [6.957, 3.068, 13.922], [3.028, 2.708, 6.201], [8.914, 8.82, 8.955], [8.939, 5.503, 9.218], [8.655, 2.882, 7.097], [9.253, 1.828, 9.478], [4.814, 7.567, 13.03], [3.67, 5.205, 12.618], [2.627, 2.034, 10.414], [6.915, 2.664, 12.326], [7.491, 9.409, 8.458], [9.236, 10.458, 5.371], [0.541, 7.594, 7.888], [9.289, 1.486, 11.102], [6.641, 9.567, 5.342], [3.904, 3.24, 8.549], [10.012, 4.357, 8.92], [6.764, 9.861, 9.845], [6.643, 8.289, 7.657], [3.778, 6.235, 9.697], [7.02, 4.745, 17.991], [8.781, 0.136, 11.847], [7.672, 0.173, 7.449], [9.751, 8.168, 12.735], [0.144, 10.117, 7.656], [0.609, 8.67, 5.487], [5.844, 3.1, 6.786], [0.024, 8.908, 8.736], [0.727, 7.261, 6.288], [7.322, 1.73, 5.262], [6.442, 7.286, 13.03], [1.518, 3.728, 12.126], [2.604, 5.23, 10.186], [1.306, 0.767, 5.731], [0.179, 10.134, 6.026], [3.913, 8.422, 11.951], [0.671, 2.4, 7.704], [5.614, 5.491, 18.031], [3.73, 6.478, 6.554], [7.495, 7.1, 5.528], [4.931, 1.068, 9.629], [7.357, 3.101, 6.169], [7.35, 5.363, 21.645], [10.18, 1.908, 21.892], [7.278, 7.209, 25.176], [0.827, 3.738, 21.474], [2.149, 8.99, 21.744], [8.426, 1.96, 25.604], [2.414, 0.189, 19.905], [8.752, 3.711, 23.791], [7.415, 2.089, 21.277], [7.402, 9.025, 21.916], [3.176, 5.456, 25.601], [0.778, 3.707, 23.598], [0.739, 8.959, 25.556], [1.055, 0.26, 21.459], [8.962, 1.716, 19.78], [8.427, 8.958, 25.604], [6.147, 3.7, 21.39], [6.027, 3.712, 23.591], [3.616, 9.044, 20.193], [3.67, 1.819, 20.148], [1.056, 7.204, 21.564], [7.278, 3.71, 25.177], [3.182, 8.963, 25.6], [5.986, 8.961, 25.545], [4.618, 8.962, 24.071], [7.72, 7.331, 20.084], [9.87, 8.96, 24.082], [3.181, 1.96, 25.6], [7.667, 10.532, 19.903], [3.497, 3.71, 23.783], [4.866, 5.527, 21.878], [6.703, 7.91, 17.325], [4.902, 7.199, 19.914], [3.502, 7.21, 23.791], [2.181, 5.45, 21.666], [4.617, 1.962, 24.07], [7.281, 0.208, 25.177], [0.737, 1.961, 25.559], [9.869, 1.961, 24.083], [2.031, 3.708, 25.181], [6.32, 0.28, 21.459], [3.071, 0.4, 15.466], [8.75, 7.213, 23.786], [5.981, 5.46, 25.548], [2.031, 7.21, 25.181], [6.028, 7.208, 23.589], [0.78, 7.212, 23.597], [0.222, 2.021, 18.49], [3.501, 0.212, 23.784], [1.89, 4.192, 19.576], [4.937, 0.253, 19.981], [2.036, 0.209, 25.182], [10.138, 10.541, 20.033], [6.229, 7.23, 21.497], [2.164, 2.135, 21.454], [4.566, 3.699, 20.063], [4.913, 1.94, 21.916], [0.734, 5.464, 25.549], [7.992, 0.656, 14.787], [8.424, 5.462, 25.6], [4.615, 5.459, 24.073], [3.588, 5.509, 20.144], [5.985, 1.962, 25.544], [4.892, 8.943, 21.87], [10.114, 5.501, 21.956], [8.612, 7.452, 16.757], [10.133, 8.841, 21.959], [8.754, 0.21, 23.791], [0.78, 0.209, 23.601], [6.029, 0.209, 23.591], [8.779, 8.977, 20.483], [9.865, 5.463, 24.076], [0.54, 4.924, 17.365], [7.168, 8.693, 13.134], [9.76, 3.693, 20.137], [8.724, 8.621, 15.22], [1.409, 3.219, 17.944], [2.001, 10.336, 13.947], [2.302, 7.342, 19.927], [8.229, 1.605, 17.793], [9.428, 4.717, 13.525], [1.201, 6.698, 18.255], [-0.063, 7.92, 17.396], [3.177, 2.311, 18.081], [4.174, 3.831, 15.247], [1.852, 5.678, 14.866], [6.691, 6.111, 14.171], [1.589, 3.009, 16.015], [0.33, 4.514, 15.268], [7.638, 1.981, 16.118], [7.218, 3.928, 19.404], [0.216, 7.547, 11.398], [3.896, 8.772, 18.16], [8.771, 5.466, 20.222], [7.972, 4.665, 14.593], [0.076, 10.313, 14.091], [4.909, 7.303, 17.585], [9.115, 5.836, 15.686], [4.421, 7.1, 15.798], [0.341, 1.518, 11.503], [5.77, 1.656, 16.315], [3.857, 2.085, 16.133], [8.32, 5.736, 18.116], [10.333, 6.925, 19.868], [1.317, 6.284, 12.161], [8.749, 9.763, 13.71], [2.512, 8.806, 12.676], [9.621, 6.551, 10.262], [3.16, 6.064, 18.039], [7.1, 4.001, 16.515], [3.805, 5.608, 14.594]]}, "run_times": ["melt and quench of 2 cells with the learned potential PET-MAD, 64 runs (183 atoms): 2,191 to 5,471 s each on 4 vCPUs (AMD EPYC, Intel Xeon).", "r²SCAN relaxation, 128 runs (183 atoms): 156 to 1,100 s each on 16 vCPUs (AMD EPYC, Intel Xeon).", "HSE06 single point, 4 runs (183 atoms): 549 to 808 s each on 16 vCPUs (AMD EPYC)."]}